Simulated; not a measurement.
{"formula": "YbMoO4Cl", "space_group": "P-1", "property": "phonon spectrum", "method": {"name": "harmonic phonons by finite displacements in r²SCAN", "program": "The DFT code for the forces and phonopy 4.13 for the interpolation, with our own scripts for the force constants and sums", "known_error": "Our tests against measurement had no spectrum whose electrons changed their state."}, "notes": ["Wavevectors q are in the reciprocal axes of the conventional cell.", "The values leave out spin–orbit coupling.", "The remaining notes are on the crystal's structure and ground state.", "r²SCAN binds trivalent Yb too weakly, by about 0.6 eV for each Yb atom beyond its usual error, and divalent YbCl₂ by 0.4, in our tests against measurement. It also puts Yb's filled 4f levels too high, which narrows the gap of a compound of divalent Yb or closes it.", "Beside the open 4f shell of trivalent Ce, Eu or Yb, the gap in r²SCAN usually opens at the 4f levels, and was 4 to 8 times too narrow in our tests on five oxides.", "r²SCAN can choose the wrong magnetic order, or give one to a crystal that really has none."], "caution": "Some of these results are doubtful; see the notes after them.", "values": {"has_imaginary_modes": null, "highest_frequency_cm-1": null, "mean_frequency_cm-1": null, "zero_point_energy_meV_per_atom": null, "vibrational_entropy_J_per_K_mol_atoms": null, "isochoric_heat_capacity_J_per_K_mol_atoms": null}, "structure": {"cell": {"a": 5.9, "b": 6.506, "c": 6.856, "alpha": 73.89, "beta": 77.69, "gamma": 70.92}, "sites": [["Yb", "2i", 0.2424, 0.2006, 0.3657], ["Mo", "2i", 0.3815, 0.356, 0.7643], ["O", "2i", 0.0944, 0.5201, 0.6989], ["O", "2i", 0.3608, 0.251, 0.0292], ["O", "2i", 0.4197, 0.4775, 0.3077], ["O", "2i", 0.475, 0.1312, 0.63], ["Cl", "2i", 0.0007, 0.9652, 0.2716]], "relaxed_in": "r²SCAN", "starting_structure": "a calculated one from the Materials Project"}, "ground_state": {"method": "r²SCAN", "program": "dft", "energy_above_hull_meV_per_atom": 0, "magnetic_order": "ferromagnetic", "kind_of_order_is_decided_in_this_method": false}, "notes_on_the_results": {"notes": ["The spectrum isn't settled, since shifts of the atoms by about 0.003 Å changed the energy or the moments by more than harmonic forces allow.", "So the following numbers, which the forces give all the same, don't count as values. They may be far off, and show neither that the crystal is stable nor that it would distort. They were found by frozen waves at 8 distinct wavevectors, interpolated by phonopy from a superlattice that is at least 11 Å across. The lowest mode is 39 cm⁻¹ at q = (0, 0, 1/2).", "At Γ the optical modes are at 64, 85, 88, 90, 97, 106, 115, 121, 130, 148, 153, 166, 183, 184, 201, 203, 217, 229, 232, 234, 236, 280, 295, 299, 318, 329, 341, 354, 368, 410, 416, 731, 784, 831, 835, 858, 891, 958 and 963 cm⁻¹. That is without the field of a longitudinal wave, with which the highest is 982 cm⁻¹. The whole spectrum's top is 985 cm⁻¹.", "On the zone's boundary, where a wave doubles the cell, the lowest mode at each point is 39 cm⁻¹ at q = (0, 0, 1/2), 45 cm⁻¹ at q = (1/2, 1/2, 0), 46 cm⁻¹ at q = (1/2, 0, 0), 51 cm⁻¹ at q = (0, 1/2, 0), 53 cm⁻¹ at q = (0, 1/2, 1/2), 54 cm⁻¹ at q = (1/2, 1/2, 1/2) and 61 cm⁻¹ at q = (1/2, 0, 1/2). The softest has 49% of its kinetic energy on Yb, 21% on Mo, 15% on O and 15% on Cl. Cl moves furthest.", "The sums over the zone give a mean frequency of 331 cm⁻¹, a zero-point energy of 61.6 meV per atom, and at 298 K an entropy of 24.9 and a heat capacity of 19.6 J/(K·mol of atoms). The lowest gap in the spectrum runs from 265 to 279 cm⁻¹.", "The remaining notes are on the crystal's structure and ground state.", "The crystal's relaxation began in space group C2/m with 14 atoms in the primitive cell, and didn't keep that symmetry.", "Learned potentials relaxed some other structures of this formula and put them higher, and DFT didn't calculate them, so one may still be lower.", "The magnetic order is undecided, since the lowest states are too close to rank with confidence."]}, "run_times": {"this_property": ["r²SCAN single point, 73 runs (spin-polarised): from 3.2 min (14 atoms, 288 k-points) to 26 min (28 atoms, 144 k-points) on 16 vCPUs, summing to 15 h.", "r²SCAN single point, 117 runs (28 atoms, 144 k-points, spin-polarised): 8.5 to 40 min each on 32 vCPUs, summing to 39 h.", "r²SCAN single point, with its SCF unconverged, 147 runs (28 atoms, 144 k-points, spin-polarised): 11 to 54 min each on 16 vCPUs, summing to 63 h.", "PBEsol+U single point, 5 runs (spin-polarised): from 18 s (28 atoms, 24 k-points) to 2.8 min (28 atoms, 128 k-points) on 16 vCPUs (AMD EPYC), summing to 7.2 min.", "PBEsol+U search for the lowest filling of the orbitals (28 atoms, 8 k-points, spin-polarised, light settings): 11 min on 4 vCPUs (AMD EPYC).", "PBEsol+U relaxation (28 atoms, 48 k-points, spin-polarised, 7 steps): 5.8 min on 16 vCPUs (AMD EPYC).", "PBEsol+U single point with band energies, 2 runs (14 atoms, 192 k-points, spin-polarised): 43 s (bands at 44 k-points) and 82 s (bands at 302 k-points) on 16 vCPUs (AMD EPYC).", "PBEsol+U DFPT permittivity and Born charges with their ground state (14 atoms, 96 k-points, spin-polarised): 11 min on 16 vCPUs (AMD EPYC).", "phonopy, phonon spectrum and thermal properties from given force constants (14 atoms): 5 s on 4 vCPUs (AMD EPYC).", "Together these used 2528 vCPU-hours."]}}